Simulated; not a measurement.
{"material": "perovskite SrZrO₃ with 1 Mg for Zr and 2 La for Sr in 8 formula units, in the lowest arrangement found, stress-free", "wanted": "its permittivity, soft modes and gap, as a capacitor's dielectric", "series": ["perovskite SrMO₃ with 1 Mg for M and 2 La for Sr in 8 formula units, in the lowest arrangement found, stress-free: M changes", "perovskite AZrO₃ with 1 Mg for Zr and 2 La for A in 8 formula units, in the lowest arrangement found, stress-free: A changes", "perovskite SrZrO₃ with 1 Mg for Zr in 8 formula units, made neutral, in the lowest arrangement found, stress-free: what makes it neutral changes", "perovskite SrZrO₃ with 1 M for Zr and 2 La for Sr in 8 formula units, in the lowest arrangement found, stress-free: M changes"], "method": "Plane-wave PAW DFT in VASP 6.6.1 (a patched build, r10), at 0 K and without spin, in a neutral periodic cell, Sr₆La₂Zr₇MgO₂₄. It has a cutoff of 600 eV, mostly the GW potentials, a correction for Pulay stress, and 8 k-points, moved a quarter of a step off Γ. The learned potential PET-MAD relaxed all 3 distinct arrangements of the added and missing atoms. It then searched for distortions from 40 shaken starts, and PBEsol relaxed its lowest 3 minima and went on from the lowest. As the cell repeats, its added La and Mg atoms form endless rows of sites under 4 Å apart. Each functional relaxed the atoms and the lattice itself, and went on downhill wherever a vibration at Γ was unstable, alone or with a strain, whose stiffness was taken from the learned potential. So only distortions with this cell's period were tried. Force constants are by central differences: along all 117 directions in PBEsol, and along the soft and polar ones (23 in r²SCAN+rVV10 and 23 in the LDA) in the others, with PBEsol's between the rest. Optical permittivities and Born charges are by perturbation theory, which VASP doesn't have for meta-GGAs. So each permittivity that is labelled r²SCAN+rVV10 has that functional's structure and forces, but PBEsol's optical part and Born charges on that structure. For fields of 1 MV/cm, the atoms are relaxed at fixed strain under the field's forces on their zero-field Born charges, with the symmetry that the field leaves. Gaps are on a finer mesh through Γ. A hybrid's is for the r²SCAN+rVV10 structure, as PBEsol's gap there plus the hybrid's change from it on a coarse mesh. The dielectric-dependent hybrid is PBE0 with its share of exact exchange set to 1 over PBEsol's mean optical permittivity there.", "definitions": "Permittivities are relative and at fixed strain, for one domain with classical ions at 0 K, and have no part from moving walls, hopping defects or carriers. a, b and c are the conventional axes of the ideal perovskite structure, as this cell deforms them. Where it shears them, values along a, b and c are along the three perpendicular directions that lie nearest to them. A mean is a third of the trace. A numerical range is for every force constant being 0.1 eV/Å² stiffer or softer, and a permittivity is given as over a value where a direction that carries a dipole is too flat to resolve. The permittivity between two fields is the change in electric displacement over the change in field, each applied to the relaxed cell. An axis's soft mode is the lowest transverse vibration that gives at least a tenth of the ions' permittivity along it, or else the one that gives most. Where several give about a tenth, a slight change in the forces can change which that is. A negative frequency is an imaginary one. A polar distortion is one that allows a polarisation which the ions on their ideal sites wouldn't, and may be only a dopant's off-centring. Shifts are from the nearest ideal sites, less the anions' mean shift. Their polarisation has no part from the electrons, and includes that of the atoms that move around a dopant or vacancy, which isn't ferroelectricity. Space groups hold within 0.012 Å, and coordinations are Hoppe's effective ones. A cell's framework is the bonds of the cations on Zr's sites, up to 1.3 times each one's mean length. The cell counts as its phase while it keeps most of the ideal framework's bonds, gains few others, and keeps roughly its shape, so it may be tilted, distorted, or rebuilt around a dopant.", "known_errors": ["Against measurements, where the first method is judged by marks that were set beforehand. In these checks alone, a cell with any polar distortion counts as having a 1/ε of 0, since none of the measured crystals is ferroelectric.", "1/ε of zirconates, hafnates, scandates and like perovskites at room temperature, in r²SCAN+rVV10, PBEsol and the LDA: 22 values are off by a mean 10%, 13% and 11%, or with signs −2.5%, −8% and −2.3% (mark 20%). That passes.", "1/ε between undoped oxides or their axes, in r²SCAN+rVV10, PBEsol and the LDA: 20 changes are off by 23%, 24% and 26% of their mean size (mark 50%); the sign is right in 20, 20 and 20 of 20 (mark 80%). That passes. Scored again afterwards, with each polar cell's own permittivity: 20 changes are off by 24%, 26% and 26% of their mean size; the sign is right in 20, 19 and 20 of 20.", "1/ε with doping or alloying, in rutile, perovskites and MgO, where Al in rutile has only a sign, in r²SCAN+rVV10, PBEsol and the LDA: 7 changes are off by 132%, 122% and 136% of their mean size (mark 50%); the sign is right in 8, 5 and 7 of 10 (mark 80%). That misses. Scored again afterwards, with each polar cell's own permittivity: 7 changes are off by 62%, 72% and 63% of their mean size; the sign is right in 8, 6 and 7 of 10.", "The permittivity in a field has no check against measurements for such oxides.", "Undoped oxides' soft modes at room temperature, in r²SCAN+rVV10, PBEsol and the LDA: 11 values are off by a mean 17%, 27% and 15%, or with signs −14%, −27% and −9% (mark 15%). That misses.", "Undoped oxides' lattice constants at room temperature, in r²SCAN+rVV10, PBEsol and the LDA: 12 values are off by a mean 0.2%, 0.3% and 1.2%, or with signs −0.2%, −0.3% and −1.2% (mark 0.5%). That passes.", "Undoped oxides' optical permittivity, which for the first method is PBEsol's on its structure, in r²SCAN+rVV10, PBEsol and the LDA: 7 values are off by a mean 15%, 16% and 15%, or with signs 15%, 16% and 15% (mark 10%). That misses.", "Undoped oxides' gaps, mostly optical ones, in HSE06, the dielectric-dependent hybrid, r²SCAN+rVV10, PBEsol and the LDA: 18 values are off by a mean 8%, 6%, 29%, 42% and 40%, or with signs −2.6%, 3.0%, −29%, −42% and −40% (mark 10%); 11 changes are off by 38%, 20%, 38%, 48% and 43% of their mean size (mark 50%); the sign is right in 10, 11, 10, 9 and 10 of 11 (mark 80%). That passes.", "A ferroelectric cell's permittivity is that of one frozen domain. So a dopant or strain that makes it more polar can lower it here, and yet raise it at room temperature, by bringing the Curie point nearer. No such permittivity has a check against measurements.", "A finer k-mesh moved a soft mode's force constant by up to 0.1 eV/Å² in rutile, anatase and SrTiO₃, which is about 3% of a permittivity of 100, and 30% of one of 1,000. Equivalent axes can differ by as much. Four cases were repeated whole on finer meshes, which moved their gaps by under 1%.", "In the first 63 repeats in Quantum ESPRESSO, with other potentials, PBEsol's 1/ε differed by a median 3%. Soft crystals differed more: KTaO₃'s permittivity was about 330 here and 2,500 there, and BaO's 109 and 75.", "A doped cell is one arrangement, and not an average over them. So the arrangement, and the cell's shape, can decide the sign of a change, and of a trend with the share.", "The learned potential slightly favours polar forms. Of the first 135 cells that were searched again from another seed, two ended lower, by 1 and 4 meV per formula unit. "], "doubts": ["Some of these results are doubtful; see the notes after them."], "static_permittivity_along_a_b_c": {"r²SCAN+rVV10": [31.3, 32.1, 31.0], "LDA": [30.2, 31.7, 29.5]}, "mean_static_permittivity": {"r²SCAN+rVV10": 31.4, "LDA": 30.5}, "principal_static_permittivities": {"r²SCAN+rVV10": [29.6, 29.9, 34.7], "LDA": [28.7, 29.2, 33.6]}, "optical_permittivity_along_a_b_c": {"LDA": [4.68, 4.62, 4.69]}, "its_share_of_the_ions'_permittivity": {"r²SCAN+rVV10": [0.07, 0.11, 0.09], "LDA": [0.08, 0.14, 0.11]}, "gap_eV": {"r²SCAN+rVV10": 4.19, "LDA": 3.65, "HSE06": 5.29, "dielectric-dependent hybrid": 5.71}, "dielectric-dependent_hybrid's_share_of_exact_exchange": 0.214, "space_group": {"r²SCAN+rVV10": "P1, with a polar distortion", "PBEsol": "P1, with a polar distortion", "LDA": "P1, with a polar distortion"}, "a_b_c_A": {"r²SCAN+rVV10": [4.086, 4.081, 4.087], "LDA": [4.043, 4.035, 4.044]}, "angles_deg": {"r²SCAN+rVV10": [89.9, 90.6, 90.1], "LDA": [89.9, 90.8, 90.2]}, "volume_per_formula_unit_A3": {"r²SCAN+rVV10": 68.16, "LDA": 65.97}, "mean_polar_shift_of_Zr_along_a_b_c_A": {"r²SCAN+rVV10": [-0.009, 0.0, 0.009], "LDA": [-0.01, 0.0, 0.01]}, "polarisation_of_the_ions'_shifts_by_formal_charges_uC_per_cm2": {"r²SCAN+rVV10": 3.9, "LDA": 4.2}, "mean_angle_at_the_anions_that_join_octahedra_deg": {"r²SCAN+rVV10": 153.9, "LDA": 152.7}, "what_explains_them_in_r²SCAN+rVV10": {"by_element": {"Sr": {"mean_bond_A": 2.657, "shortest_bond_A": 2.467, "coordination": 7.5, "largest_shift_A": 0.3}, "La": {"mean_bond_A": 2.554, "shortest_bond_A": 2.371, "coordination": 7.3, "largest_shift_A": 0.35}, "Zr": {"mean_bond_A": 2.095, "shortest_bond_A": 2.027, "coordination": 6.0, "largest_shift_A": 0.04}, "Mg": {"mean_bond_A": 2.104, "shortest_bond_A": 2.084, "coordination": 6.0, "largest_shift_A": 0.02}, "O": {"largest_shift_A": 0.58}}, "framework's_bonds": {"ideal": 48, "lost": 0, "new": 0}, "valence_edge": {"over_the_mean_potential_at_the_oxygen_cores_eV": 121.63, "elements'_shares": {"O": 0.94}}, "conduction_edge": {"over_the_mean_potential_at_the_oxygen_cores_eV": 125.82, "elements'_shares": {"Zr": 0.79, "La": 0.09, "O": 0.07, "Sr": 0.05}}}, "changes": {"from": "perovskite SrZrO₃, stress-free", "1000 over the mean static permittivity": {"r²SCAN+rVV10": 2.7, "LDA": 2.3, "methods_agree_on_the_sign": "yes"}, "the permittivity between fields of ±1 MV/cm along the most polarisable axis": {"r²SCAN+rVV10": -3.9, "LDA": -3.3, "methods_agree_on_the_sign": "yes"}, "the gap, in eV": {"r²SCAN+rVV10": -0.11, "LDA": -0.15, "HSE06": -0.06, "dielectric-dependent hybrid": -0.06, "methods_agree_on_the_sign": "yes"}}, "r²SCAN+rVV10_structure": {"cell_A": [[8.173, -0.01, -0.046], [-0.01, 8.162, 0.004], [-0.046, 0.004, 8.174]], "fractional_positions": {"Sr": "0.0107 0.0063 0.9802; 0.0060 0.0049 0.4856; 0.5203 0.0120 0.9715; 0.5267 0.0106 0.4980; 0.4896 0.4945 0.0152; 0.4894 0.4934 0.5234", "La": "0.9697 0.4887 0.0029; 0.9746 0.4883 0.5315", "Zr": "0.2493 0.2478 0.2501; 0.2542 0.2481 0.7506; 0.2492 0.7508 0.2498; 0.2512 0.7506 0.7511; 0.7476 0.2481 0.2511; 0.7482 0.7508 0.2506; 0.7478 0.7538 0.7505", "Mg": "0.7486 0.2496 0.7503", "O": "0.2857 0.2075 0.0016; 0.0003 0.2108 0.2095; 0.2787 0.9997 0.3079; 0.2050 0.2963 0.4993; 0.0033 0.2983 0.7869; 0.2008 0.9990 0.7193; 0.2927 0.7942 0.0001; 0.9993 0.7920 0.2055; 0.2095 0.4991 0.1910; 0.2012 0.7001 0.4999; 0.0013 0.7032 0.7928; 0.2920 0.5012 0.7820; 0.7246 0.2949 0.0034; 0.4983 0.2946 0.2859; 0.6995 0.9986 0.2252; 0.7924 0.2252 0.4975; 0.4974 0.2179 0.7151; 0.7757 0.9983 0.7868; 0.7182 0.7028 0.0008; 0.5000 0.7007 0.2879; 0.8110 0.5006 0.2783; 0.7967 0.7788 0.4990; 0.4987 0.7850 0.7064; 0.7345 0.5027 0.7056"}}, "notes_on_the_results": {"doubts": ["In r²SCAN+rVV10, PBEsol and the LDA the cell is polar, so its permittivity may be a frozen ferroelectric's, and far from that at room temperature."]}, "run_times": ["a search with the learned potential PET-MAD (40 atoms): 173 s on 16 vCPUs (Intel Xeon).", "PBEsol relaxation in VASP, 4 runs (40 atoms): 214 to 626 s each on 32 vCPUs (AMD EPYC, Intel Xeon).", "PBEsol forces on displaced atoms in VASP, 13 runs (40 atoms): 1,227 to 2,126 s each on 32 vCPUs (AMD EPYC, Intel Xeon).", "r²SCAN+rVV10 relaxation in VASP (40 atoms): 1,747 s on 32 vCPUs (AMD EPYC).", "PBEsol permittivity and Born charges by perturbation theory in VASP, 2 runs (40 atoms): 1,646 to 1,941 s each on 32 vCPUs (AMD EPYC, Intel Xeon).", "r²SCAN+rVV10 forces on displaced atoms in VASP, 11 runs (40 atoms): 819 to 1,863 s each on 32 vCPUs (AMD EPYC, Intel Xeon).", "r²SCAN+rVV10 relaxation under constant forces in VASP, 2 runs (40 atoms): 1,086 to 1,150 s each on 32 vCPUs (AMD EPYC, Intel Xeon).", "r²SCAN+rVV10 levels on a fine mesh in VASP (40 atoms): 1,053 s on 32 vCPUs (AMD EPYC).", "PBEsol relaxation under constant forces in VASP, 2 runs (40 atoms): 231 to 394 s each on 32 vCPUs (AMD EPYC, Intel Xeon).", "PBEsol levels on a fine mesh in VASP, 2 runs (40 atoms): 521 to 687 s each on 32 vCPUs (Intel Xeon).", "LDA relaxation in VASP (40 atoms): 580 s on 32 vCPUs (AMD EPYC).", "LDA forces on displaced atoms in VASP, 5 runs (40 atoms): 253 to 1,796 s each on 32 vCPUs (AMD EPYC, Intel Xeon).", "LDA permittivity and Born charges by perturbation theory in VASP (40 atoms): 4,324 s on 32 vCPUs (AMD EPYC).", "LDA relaxation under constant forces in VASP, 2 runs (40 atoms): 311 to 387 s each on 32 vCPUs (AMD EPYC, Intel Xeon).", "LDA levels on a fine mesh in VASP (40 atoms): 370 s on 32 vCPUs (Intel Xeon).", "HSE06 single point in VASP (40 atoms): 1,002 s on 32 vCPUs (AMD EPYC).", "dielectric-dependent hybrid single point in VASP (40 atoms): 1,092 s on 32 vCPUs (AMD EPYC)."]}